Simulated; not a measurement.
{"formula": "Rb2NiCrSe4", "space_group": "Fddd", "property": "relaxed structure and formation energy", "method": {"name": "r²SCAN+rVV10", "program": "dft", "known_error": "On compounds with a large volume per atom in our tests, it missed measured formation enthalpies by 0.06 eV per atom and volumes by 1.7% on average. Its competing phases and elements may have used any of our builds. Put on one zero, their energies agreed within 0.13 meV per atom in nine of ten, but about one magnetic run in fifty ended in another state."}, "notes": ["A learned potential took the relaxation's first steps, and DFT finished it. No distortion of lower symmetry was looked for, except any that an order of spins or orbitals brings, so the crystal may be unstable against one.", "The hull is built from a list of measured and predicted phases of these elements, in the same method. Most of those were relaxed by a learned potential and then loosely by DFT, which in a few left the potential's cell as it was.", "In our tests the cohesive energies of 22 transition metals missed by 0.4 eV per atom on average, and a compound carries its elements' errors in proportion.", "Our list of phases has no other structure of this formula, so none was compared.", "Its gap is called direct or indirect in the zone of the magnetic cell, which is twice as large as the crystal's primitive cell and folds its bands.", "r²SCAN's large moments can open a gap in a chalcogenide or pnictide of Fe, Co or Ni that is really a metal, as FeSe is, though a real gap may also be over twice as wide.", "r²SCAN+rVV10 can choose the wrong magnetic order, or give one to a crystal that really has none."], "values": {"formation_energy_eV_per_atom": -0.863, "energy_above_hull_meV_per_atom": 77, "cohesive_energy_eV_per_atom": 3.5, "band_gap_eV": 0.45, "gap_is_direct": false, "least_direct_gap_eV": 0.49, "density_g_per_cm3": 4.36, "volume_Å3_per_atom": 28.48, "magnetic_order": "antiferromagnetic", "kind_of_order_is_decided_in_this_method": true, "net_moment_μB_per_formula_unit": 0.0, "dimensions_of_bonding": 3, "is_polar": false, "nearest_neighbours_Å": {"Cr–Se": 2.3, "Ni–Se": 2.35, "Rb–Se": 3.48}, "neighbours": {"Rb": "8 Se at 3.48 to 3.66 Å", "Ni": "4 Se at 2.35 Å and 2 Cr at 2.78 Å [NiSe₄ tetrahedron, angles 105 to 112°]", "Cr": "4 Se at 2.30 Å and 2 Ni at 2.78 Å [CrSe₄ tetrahedron]", "Se": "1 Cr at 2.30 Å, 1 Ni at 2.35 Å (Cr–Se–Ni 73°) and 4 Rb at 3.48 to 3.66 Å"}, "lowest_mixture_of_other_formulas": [{"formula": "RbCrSe2", "space_group": "R-3m", "share_of_atoms": 0.375, "formation_energy_eV_per_atom": -1.104, "structure_is_by_analogy": true}, {"formula": "Rb2Ni3Se4", "space_group": "Fddd", "share_of_atoms": 0.375, "formation_energy_eV_per_atom": -0.749, "structure_is_from": "the Materials Project"}, {"formula": "Rb2Se3", "space_group": "Cmc2_1", "share_of_atoms": 0.156, "formation_energy_eV_per_atom": -0.967, "structure_is_from": "the Materials Project"}, {"formula": "RbCr3Se5", "space_group": "C2/m", "share_of_atoms": 0.094, "formation_energy_eV_per_atom": -1.002, "structure_is_by_analogy": true}], "energy_above_that_mixture_meV_per_atom": 77}, "structure": {"origin_choice": 2, "cell": {"a": 5.56, "b": 13.695, "c": 23.934}, "sites": [["Rb", "16g", 0.125, 0.125, 0.4445], ["Ni", "8a", 0.125, 0.125, 0.125], ["Cr", "8b", 0.125, 0.125, 0.625], ["Se", "32h", 0.1177, 0.2793, 0.9305]], "relaxed_in": "r²SCAN+rVV10", "before_relaxation": {"source": "a calculated one from the Alexandria database", "space_group": "Fddd", "origin_choice": 2, "cell": {"a": 5.474, "b": 14.035, "c": 24.532}, "sites": [["Rb", "16g", 0.125, 0.125, 0.4462], ["Ni", "8a", 0.125, 0.125, 0.125], ["Cr", "8b", 0.125, 0.125, 0.625], ["Se", "32h", 0.1155, 0.2812, 0.9288]]}}, "notes_on_the_results": {"notes": ["Through its 4 Se, Ni shares edges with 2 Cr. Through its 4 Se, Cr shares edges with 2 Ni. That count leaves out Rb.", "The formation energy is relative to bcc Rb, ferromagnetic fcc Ni, antiferromagnetic bcc Cr and trigonal Se.", "In its magnetic order, a distortion strains the crystal by up to 1.1% and shifts atoms by up to 0.09 Å, which is averaged out in the structure that is given. Before that averaging, Ni has 4 Se (2 at 2.33 and 2 at 2.37 Å)."]}, "run_times": {"relaxation_and_ground_state": ["The learned potential PET-OMat, first guess at the structure, which DFT may not use (16 atoms): 10 s on 4 vCPUs (AMD EPYC).", "r²SCAN+rVV10 single point, 2 runs (16 atoms): 24 s (80 k-points, light settings) and 56 s (20 k-points, spin-polarised) on 4 vCPUs (Intel Xeon).", "r²SCAN+rVV10 single point, 27 runs (spin-polarised): from 18 s (16 atoms, 80 k-points, light settings) to 5.5 min (32 atoms, 60 k-points, light settings) on 16 vCPUs (Intel Xeon), summing to 32 min.", "r²SCAN+rVV10 relaxation, 3 runs: from 26 s (16 atoms, 80 k-points, 6 steps) to 73 s (32 atoms, 24 k-points, spin-polarised, 6 steps) on 16 vCPUs (Intel Xeon), summing to 2.7 min.", "r²SCAN+rVV10 single point with band energies, 2 runs (32 atoms, 120 k-points, spin-polarised): 5.3 min (bands at 45 k-points) and 5.5 min (bands at 70 k-points) on 16 vCPUs (Intel Xeon).", "Together these used 12 vCPU-hours."]}}